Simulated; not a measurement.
{"fragment": "Ta(N(CH3)2)4", "formula": "TaC8H24N4", "face": "Al₃Ta(110)", "about": "Part of a network of reactions for the thermal atomic layer deposition of Al3Ta on itself. The slab was cut from the crystal at rev-vdW-DF2's lattice (a = 3.846, c = 8.550 Å), and is 8.1 Å thick, with its lowest 57% of atoms held and Al outermost. In rev-vdW-DF2 it had the lowest surface energy of 23 endings of 9 low-index faces that aren't polar, each in its smallest cell, at chemical potentials midway between those of the film's equilibria with its two neighbouring solids. In rev-vdW-DF2's tests of this slab with Cl, CO and an adatom, a finer k-mesh than the energies' moved an energy of adsorption by up to 0.01 eV (0.7%), a wider cell (where the site was the same) by 0.01 eV (0.6%), and more held layers by 0.04 eV (2.3%), where the percentages are of those energies' mean size.", "method": "Plane-wave PAW DFT. rev-vdW-DF2 made the structures and vibrations, from starts that learned potentials proposed, and r²SCAN+rVV10, optB88-vdW and RPBE are single points on those structures. optB88-vdW is close kin to rev-vdW-DF2, so their agreement shows little, and RPBE has no dispersion, so it binds large fragments too weakly. A star marks what is adsorbed. Each fragment is alone in its cell on a clean face, where a film that grows is crowded and rough. Energies are electronic, with no zero-point energy unless they say so. The slab is Al88Ta24, with its lowest 64 atoms held, in a cell of 1.86 nm² by 27.5 Å, with a dipole correction. Its k-mesh is 2×2 shifted for structures and 3×3 shifted for energies, which are extrapolated from a Gaussian smearing of 0.2 eV. Each energy had a search for lower electronic states. rev-vdW-DF2's also tested for a magnet, and the other methods have spin only where it found one. Free molecules and solids were relaxed in rev-vdW-DF2 too, in cells and meshes of their own, and each method has one cutoff for them and the slab. Atoms count as bonded within 1.22 times the sum of their covalent radii plus 0.1 Å, and hollows of different stacking aren't told apart. Wavenumbers are with the slab held still, so by the reduced mass the stretch of a bond to one of its atoms is too low, by up to about half where that atom is much the lighter.", "search": "The learned potential PET-MAD relaxed 112 starts, which were made by docking it at random sites. It then tried 96 changes to the lowest. Another learned potential relaxed 144 more starts. DFT relaxed 3 of the proposed structures.", "known_errors": ["Against 9 binding energies of H, O and small molecules on Ru, Rh and Ir, derived from measurements, the mean absolute error was 0.33 eV (29% of the mean size) in rev-vdW-DF2, 0.49 (43%) in r²SCAN+rVV10, 0.33 (29%) in optB88-vdW and 0.29 (25%) in RPBE. In rev-vdW-DF2, all of them were too strong. RPBE's error is mostly that of NH₃ and two alkanes, which it binds too weakly or not at all. In rev-vdW-DF2, 7 differences between them of over 0.2 eV (0.61 on average) were 25% off, and 100% had the right sign. So rev-vdW-DF2 missed our pass mark (0.2 eV and 25%, with differences under 50% off and 85% right in sign). Trends between faces are barely tested. No measured case had a halogen, a precursor or a large ligand, or was on Mo or a compound.", "In all 26 whole reactions that were checked against tabulated enthalpies (of metal halides, carbonyls and RuO₄), all four methods put the way from the gaseous precursor to the film too far uphill, by a mean 1.6 to 1.9 eV a molecule (47% to 57% of the mean size). Their spread doesn't show this error, and how it's shared among the steps is unknown.", "A random 75 early fragments were searched again, about three times as hard and from another seed. In rev-vdW-DF2 that found a state over 0.1 eV lower (3% of a mean formation energy) in 6 of them, by at most 0.8 eV. The larger ones among them had had about 50 to 65 starts on PET-MAD, where later ones have 112."], "formation_energy_eV": {"reaction": "Ta(solid) + 8 CH4(g) + 4 NH3(g) → Ta(N(CH3)2)4* + 10 H2(g)", "rev-vdW-DF2": 5.11, "r²SCAN+rVV10": 5.86, "optB88-vdW": 4.69, "RPBE": 9.58, "range": "4.89 eV, 77% of their mean size (1.17 eV without RPBE)", "signs": "agree"}, "in_rev-vdW-DF2": {"bonded": "Ta to 4 Al and 1 Ta; N to 1 Al (×2)", "bonds_to_the_slab_Å": {"Ta1–Ta(s)": [2.92], "Ta1–Al(s)": [3.07, 3.07, 3.21, 3.22], "N6–Al(s)": [1.99], "N33–Al(s)": [1.99]}, "own_bonds_Å": {"Ta1–N6": 2.35, "C2–N6": 1.48, "N6–C7": 1.48, "Ta1–N15": 2.02, "C11–N15": 1.45, "N15–C16": 1.46, "Ta1–N24": 2.02, "C20–N24": 1.45, "N24–C25": 1.46, "Ta1–N33": 2.35, "C29–N33": 1.48, "N33–C34": 1.48}, "bader_charge_e": -0.88, "bader_charges_e": {"Ta1": 1.69, "C2": 0.29, "N6": -1.34, "C7": 0.31, "C11": 0.32, "N15": -1.13, "C16": 0.32, "C20": 0.32, "N24": -1.13, "C25": 0.32, "C29": 0.31, "N33": -1.34, "C34": 0.29}, "work_function_eV": {"clean": 4.01, "with_it": 3.07}, "d_band_centre_of_the_bonded_atoms_when_clean_eV": 0.47, "largest_move_of_a_slab_atom_Å": 0.19, "poses_and_their_eV_above_it_on_the_structures_mesh": [["Ta to 4 Al and 1 Ta; N to 1 Al (×2)", 0.0], ["Ta to 4 Al and 1 Ta; N to 1 Al (×2)", 0.14]], "structure_Å": "Ta1 0.00 0.00 1.83; C2 -1.85 -2.68 2.55; H3 -1.93 -2.69 3.65; H4 -2.62 -2.01 2.16; H5 -2.08 -3.71 2.19; N6 -0.48 -2.28 2.14; C7 0.43 -3.11 2.94; H8 0.44 -2.79 4.00; H9 0.10 -4.17 2.91; H10 1.45 -3.08 2.55; C11 -2.88 1.18 2.71; H12 -3.01 1.90 3.54; H13 -3.78 0.52 2.71; H14 -2.86 1.74 1.77; N15 -1.68 0.38 2.88; C16 -1.65 -0.12 4.26; H17 -1.53 0.71 4.98; H18 -0.84 -0.84 4.42; H19 -2.61 -0.63 4.50; C20 2.88 -1.17 2.71; H21 3.01 -1.89 3.54; H22 3.78 -0.51 2.72; H23 2.87 -1.73 1.77; N24 1.68 -0.39 2.89; C25 1.64 0.11 4.26; H26 0.82 0.83 4.42; H27 2.59 0.62 4.51; H28 1.51 -0.72 4.98; C29 -0.43 3.11 2.94; H30 -0.10 4.17 2.92; H31 -0.44 2.79 4.00; H32 -1.45 3.09 2.55; N33 0.48 2.28 2.14; C34 1.85 2.68 2.56; H35 1.93 2.68 3.66; H36 2.08 3.70 2.20; H37 2.62 2.00 2.16; Ta(s) 0.00 0.00 -1.09; Al(s) 0.27 2.57 0.18; Al(s) -0.26 -2.57 0.18; Al(s) 2.46 0.81 -0.08; Al(s) -2.45 -0.81 -0.08"}, "run_times": ["a search for a fragment's poses with the learned potential PET-MAD (149 atoms): 1,430 s on 16 vCPUs (AMD EPYC).", "relaxations with a learned potential, and not DFT (149 atoms): 25 s on one shared H100.", "rev-vdW-DF2 relaxation of a slab, 4 runs (112 to 149 atoms): 74 to 1,046 s each on 16 vCPUs (AMD EPYC, Intel Xeon).", "rev-vdW-DF2 single point on a slab, with a search for lower electronic states, 2 runs (112 atoms): 42 to 577 s each on 16 vCPUs (AMD EPYC).", "r²SCAN+rVV10 single point on a slab, with a search for lower electronic states, 2 runs (112 to 149 atoms): 257 to 894 s each on 16 vCPUs (AMD EPYC, Intel Xeon).", "optB88-vdW single point on a slab, with a search for lower electronic states, 2 runs (112 to 149 atoms): 103 to 367 s each on 16 vCPUs (AMD EPYC, Intel Xeon).", "RPBE single point on a slab, with a search for lower electronic states, 2 runs (112 to 149 atoms): 89 to 148 s each on 16 vCPUs (Intel Xeon).", "a run of the DFT code that needed more memory (149 atoms): 254 s on 16 vCPUs (AMD EPYC).", "rev-vdW-DF2 single point on a slab, with a search for lower electronic states (149 atoms): 280 s on 32 vCPUs (AMD EPYC).", "rev-vdW-DF2 force constants of an adsorbate by finite differences in the DFT code, 7 runs (149 atoms): 949 to 4,298 s each on 16 vCPUs (AMD EPYC, Intel Xeon)."]}